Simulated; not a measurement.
{"formula": "Ca7Rh2Au2", "space_group": "Imm2", "property": "optical response and colour of a metal", "method": {"name": "r²SCAN", "program": "dft", "known_error": "In our tests on 21 metals, its reflectance near 633 nm missed the measured one by 4 percentage points in the median, but by 19 to 28 in copper, TiN and AuAl₂, and in an earlier test by 38 in VN."}, "notes": ["The spectrum is that of independent particles, without local fields or spin–orbit coupling. The free electrons' damping isn't calculated, but taken as 0.1 eV. The transitions between bands are smeared by 0.1 eV, and their lifetimes, which would smooth peaks and dips, are left out.", "A reflectance is a flat surface's at normal incidence, and the colour is that of its mirror reflection in daylight. They and ε are means over polarisations. The film is free-standing and has that mean ε, and the sunlight is AM1.5G. The sphere is far smaller than the wavelength, and a value for a range is a mean over photon energy.", "The lowest plasmon is taken as the first energy at which ε₁ rises through zero with an ε₂ under 2, or under 5 if that zero is sharp. The strongest peak of energy loss can lie far higher. Over 8 eV ε₁ often grazes zero, so the plasmon can be many eV wide, and another zero could have counted. Its energy hasn't been tested against measurement."], "structure": {"cell": {"a": 4.185, "b": 14.9, "c": 9.356}, "sites": [["Ca", "2a", 0, 0, 0], ["Ca", "4d", 0, 0.1216, 0.4084], ["Ca", "4d", 0, 0.3136, 0.6174], ["Ca", "4d", 0, 0.3588, 0.2428], ["Rh", "4d", 0, 0.2327, 0.9205], ["Au", "2a", 0, 0, 0.6723], ["Au", "2b", 0, 0.5, 0.7412]], "relaxed_in": "r²SCAN", "starting_structure": "a calculated one from the Alexandria database"}, "values": {"unscreened_plasma_energy_of_free_electrons_eV": 2.18, "least_unscreened_plasma_energy_over_polarisations_eV": 2.06, "polarisation_of_plasmon_and_onset": "along a", "lowest_plasmon_eV": 8.94, "interband_onset_eV": null, "reflectance_percent": {"450 nm": 49, "550 nm": 56, "633 nm": 57, "650 nm": 57}, "permittivity_at_633_nm": {"ε1": -5.4, "ε2": 14}, "interband_ε2": {"0.5 eV": 64, "0.75 eV": 41, "1 eV": 31, "1.25 eV": 24, "1.5 eV": 22, "2 eV": 14, "3 eV": 7.1, "5 eV": 3.2}, "plasmonic_quality_−ε1/ε2_at_633_nm": 0.39, "colour_CIELAB": {"L*": 79, "a*": -1, "b*": 5, "C*": 5}, "sunlight_absorbed_by_an_opaque_piece_percent": 41, "daylight_through_a_10_nm_film_percent": 35, "width_of_hyperbolic_range_eV": 0.0, "absorption_of_a_small_sphere_in_water_um2_per_um3": {"400 to 700 nm": 28, "700 to 1350 nm": 6.4}, "mean_interband_ε2_from_800_to_2500_nm": 33}, "ground_state": {"method": "r²SCAN", "program": "dft", "energy_above_hull_meV_per_atom": 28, "magnetic_order": "none"}, "notes_on_the_results": {"notes": ["The free electrons' plasma energy is 2.18 eV (2.4 along a, 2.1 along b and 2.1 along c). The plasmon is given for light polarised along a, where the crystal conducts best. That polarisation's ε₁ first rises through zero at 5.27 eV, but with an ε₂ of 3.4 that is too damped to count as a plasmon. With such a loss a zero counts only if its width is under a fifth of its energy, and this one's width is more than that energy. The lowest zero that is sharp, or has little loss, is the plasmon at 8.94 eV.", "Up to 8 eV, the mean ε₂ of the transitions between bands has a local peak of 3.8 at 6.3 eV. For light polarised along a, the ε₂ of the transitions between bands is already over 1 at 0.3 eV, the lowest energy that is looked at, so no onset is given. A clear window, in which it stays under 1 just above the plasmon, is looked for only where the plasmon lies under 5 eV.", "Between 0.5 and 5 eV, a small sphere of it in water absorbs with its most prominent peak at 4.28 eV, where its cross-section for each volume is 100 μm² per μm³ and ε is −1.8 + 3.1i for the polarisation that absorbs most. The sphere's plasmon needs ε₁ near −3.5 and a small ε₂.", "From 0.42 eV to 0.99 eV, ε₁ is negative for one polarisation and positive for another, and that is the widest of several such stretches. But to count as hyperbolic it has to be larger in size than ε₂ in both, and no such range is 0.05 eV wide. Within that stretch it comes nearest at 0.52 eV, where ε is −9.3 + 59i along a, −37 + 77i along b and 4.2 + 54i along c."]}, "run_times": {"this_property": ["r²SCAN single point with independent-particle optics (11 atoms, 225 k-points, 199 bands, k·p interpolation between the k-points): 3.8 min on 4 vCPUs (AMD EPYC)."]}}